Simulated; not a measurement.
{"formula": "PdZn", "space_group": "P4/mmm", "property": "Bader charges", "method": {"name": "r²SCAN, with Bader's analysis of the density", "program": "our DFT code", "known_error": "In our tests on over 100 crystals, our DFT code's and VASP's mean charges of an element differed by 0.01 e in the median, and by about 0.3 e at most, in perchlorates, where our DFT code's match a calculation with all the electrons."}, "notes": ["A Bader charge is not an oxidation state: in a salt it's usually smaller, and in an alloy it also counts how the atoms share the space.", "Our own script averages the atoms' charges, and gives any maximum of the density on a bond between two like atoms of a non-metal or metalloid to those atoms.", "Electrons between the atoms, as in an electride, count as an atom's unless the density has a maximum there."], "caution": "The crystal's structure or ground state is in some doubt; see the notes after the results.", "values": {"mean_charges_e": {"Pd": -0.47, "Zn": 0.47}, "mean_basin_volumes_Å3": {"Pd": 16.6, "Zn": 11.2}}, "structure": {"cell": {"a": 2.885, "c": 3.346}, "sites": [["Pd", "1a", 0, 0, 0], ["Zn", "1d", 0.5, 0.5, 0.5]], "relaxed_in": "r²SCAN", "starting_structure": "a measured one from the Crystallography Open Database"}, "ground_state": {"method": "r²SCAN", "program": "our DFT code", "energy_above_hull_meV_per_atom": 0, "magnetic_order": "none"}, "notes_on_the_results": {"notes": ["The remaining notes are on the crystal's structure and ground state.", "Learned potentials relaxed some other structures of this formula and put them higher, and DFT didn't calculate them, so one may still be lower."]}, "run_times": {"this_property": ["Our DFT code, r²SCAN single point with Bader charges (2 atoms, 7,168 k-points): 6 s on 4 vCPUs (AMD EPYC)."]}}